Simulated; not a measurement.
{"material": "amorphous SiO₂/largely crystalline HfO₂ with an oxide layer of 75% Pb and 25% Ce", "family": "dipole layers between amorphous silica and largely crystalline hafnia", "design": {"dopant": "Pb", "codopant": "Ce", "share": 25}, "added_cations_1e14_per_cm2": {"Ce": 1.81, "Pb": 5.44}, "method": "Learned potentials made this structure. NEP89 quenched the two films, and PET-MAD relaxed them, and then, with every mass set to 25 u, melted the middle of the stack at 5000 K, held it at 3200 K for 4.5 ps, cooled it to 1400 K in 9 ps and then to 100 K, and relaxed it. r²SCAN at 500 eV (PAW, Γ point, dipole correction) then relaxed it for up to 12 steps, towards 0.12 eV/Å. Atoms tagged 0 stayed where the potentials put them, and those tagged 2 moved as one body. The undoped stacks' and crystalline oxides' values were calculated beforehand in the DFT code, with the same PAW files. A threshold shift is the vacuum step of a blank, which is the same stack with a layer of HfO₂, less this stack's.", "check_against_measurements": "This method missed its check: for six elements, differences between mean shifts were 0.32 V off, where 0.25 was allowed and predicting no change gives 0.44. That supports a large change's direction, and not its size. The other quantities are unchecked. No measured shift was compared for Ce. No measured shift was compared for Pb.", "limits": "There is no silicon channel, gate metal or fixed charge, and the layer was put at the interface by hand. The potentials have no explicit long-range electrostatics. PET-MAD's energies favour large dipoles more than r²SCAN's do, so it probably exaggerates differences between layers. The slab's free faces can set its gap. The melt's height is fixed by an assumed volume for each oxide, which the added thickness mostly repeats.", "note": "This is one small glass. Its step scatters from glass to glass by 0.6 to 1.2 V, depending on the layer, so only the mean of many is a prediction. A state's shares are as the DFT code divides it among the atoms, and another division would give other shares.", "zero_of_the_shifts": "The blank only adds HfO₂ to HfO₂, which should shift nothing, yet its vacuum step lies 0.26 ± 0.05 V from that of the stack with no layer, for an unknown cause. So the zero of these shifts is unsure by about that much, and those from the blank were mostly more negative than the measured ones.", "threshold_shift_of_all_cells_V": {"mean": -0.707, "standard_error": 0.065, "cells": 122, "mean_from_the_stack_with_no_layer": -0.448}, "r2SCAN": {"vacuum_step_hafnia_less_silica_eV": -0.923, "slab_gap_eV": 1.274, "highest_filled_state_shares": {"Si": 0.01, "O": 0.74, "Hf": 0.03, "Pb": 0.21, "Ce": 0.01}, "lowest_empty_state_shares": {"Si": 0.0, "O": 0.03, "Hf": 0.0, "Pb": 0.0, "Ce": 0.96}, "threshold_shift_V": -0.677, "largest_force_left_eV_per_angstrom": 0.252, "dopants": {"Ce": {"effective_coordination_number": 4.61, "oxygen_bond_angstrom": 2.208, "share_of_its_oxygens_on_Si": 0.5, "share_of_its_oxygens_on_Hf": 0.5}, "Pb": {"effective_coordination_number": 3.47, "oxygen_bond_angstrom": 2.349, "share_of_its_oxygens_on_Si": 0.48, "share_of_its_oxygens_on_Hf": 0.52}}, "Si_O_Si_bridges": 43, "oxygens_on_one_Si": 10, "O_O_bonds": 0}, "structure_from_the_learned_potentials": {"cell_angstrom": [10.5, 10.5, 29.0], "elements": "Si Si Si Si O Si O O O O O O O O Si O Si O O O O Si Si O Si O Si Si O Si O Si O O Si O O Si Si O Si O O O Si O Si O O O O O O O O Si O O O Si O O O O O O Si O O O Si O O O O Hf Hf Hf O O Hf O Hf O Hf O O Hf O O Hf Hf O O Hf Hf O O Hf Hf O O O O Hf O O Hf O Hf O O Hf O O O O O O O Hf O O O O Hf Hf O O O O O Hf Hf O O O O O O O O Hf Hf O Pb O O O O Pb O Ce O Pb Pb Pb O Ce O Pb O", "tags": "101101010100101010011001100100000010100100011100110111110010110101011110122222222111122111122121111111221112212121212212111211212211122212122222111111111111111111", "positions_angstrom": [[5.588, 0.472, 12.775], [0.029, 0.477, 6.007], [3.267, 2.623, 11.678], [1.382, 0.989, 9.623], [0.359, 4.674, 5.368], [10.058, 3.288, 10.431], [9.82, 3.483, 7.39], [9.84, 6.234, 12.385], [0.684, 6.24, 7.577], [3.3, 9.285, 10.23], [0.181, 1.954, 5.355], [3.672, 9.9, 7.659], [0.257, 7.056, 10.025], [10.15, 7.222, 5.379], [4.675, 3.672, 9.313], [7.643, 7.976, 5.457], [10.414, 5.898, 8.962], [6.54, 6.491, 7.255], [8.519, 3.264, 5.087], [5.723, 10.281, 9.426], [0.531, 8.402, 12.252], [5.299, 6.483, 8.266], [2.772, 0.63, 7.058], [2.061, 2.873, 12.795], [7.001, 9.97, 10.375], [7.267, 3.893, 7.309], [9.726, 9.904, 8.528], [3.525, 5.79, 12.583], [4.418, 3.445, 7.758], [9.18, 8.419, 5.883], [9.658, 9.838, 5.207], [4.358, 3.107, 6.188], [4.987, 6.878, 5.176], [2.139, 1.494, 8.286], [0.511, 2.525, 13.229], [1.559, 10.446, 6.215], [6.88, 8.455, 11.083], [0.732, 6.16, 5.947], [6.57, 6.749, 5.666], [5.13, 7.93, 8.898], [3.713, 6.039, 5.839], [9.44, 8.628, 7.502], [3.912, 6.239, 7.443], [5.866, 2.915, 10.061], [4.374, 9.37, 9.074], [3.387, 5.982, 14.154], [8.556, 4.02, 8.264], [9.779, 0.637, 7.451], [4.451, 1.59, 12.313], [0.203, 0.971, 13.564], [2.232, 6.563, 5.446], [0.103, 1.919, 9.858], [5.268, 5.282, 9.404], [6.869, 0.466, 11.71], [8.542, 3.37, 9.768], [0.626, 6.892, 11.627], [7.074, 5.351, 5.016], [8.817, 5.601, 8.587], [0.371, 4.549, 9.806], [9.993, 3.36, 5.778], [10.035, 3.192, 12.045], [2.302, 1.192, 10.957], [3.708, 4.437, 5.491], [0.636, 10.022, 9.357], [3.584, 1.677, 6.099], [0.081, 3.246, 14.636], [7.146, 3.866, 5.684], [3.326, 3.294, 10.149], [6.804, 7.482, 13.452], [8.441, 10.022, 9.586], [5.815, 7.997, 12.289], [5.812, 2.971, 5.454], [9.952, 8.518, 18.738], [0.817, 6.697, 23.931], [7.82, 6.696, 23.924], [4.32, 0.078, 22.453], [6.069, 2.742, 23.554], [7.819, 0.079, 22.455], [6.069, 4.213, 22.161], [9.572, 6.741, 21.968], [9.568, 2.742, 23.561], [2.602, 0.502, 18.159], [4.104, 9.64, 18.363], [0.972, 2.913, 20.042], [0.824, 9.912, 18.328], [6.071, 6.74, 21.968], [9.57, 4.213, 22.17], [4.479, 4.286, 18.625], [4.312, 2.824, 20.108], [4.355, 5.579, 20.353], [9.096, 8.05, 16.798], [7.82, 5.327, 22.451], [7.815, 3.89, 23.981], [0.814, 6.054, 20.127], [0.82, 5.329, 22.457], [7.769, 4.53, 18.174], [2.263, 8.495, 18.669], [5.736, 0.421, 18.049], [6.428, 10.161, 16.149], [2.608, 1.788, 19.806], [2.997, 5.757, 18.178], [7.858, 0.832, 20.233], [2.566, 1.493, 21.971], [2.568, 9.466, 22.17], [9.701, 1.757, 19.853], [6.314, 3.164, 18.678], [8.465, 9.523, 14.889], [0.817, 0.08, 22.457], [6.071, 1.49, 21.971], [6.175, 6.94, 19.913], [2.566, 6.744, 21.973], [9.339, 6.913, 15.16], [4.319, 5.328, 22.452], [4.662, 4.194, 16.51], [4.321, 6.694, 23.927], [4.588, 9.265, 16.486], [9.568, 9.464, 22.165], [4.32, 3.887, 23.979], [4.295, 0.27, 20.259], [6.07, 9.462, 22.164], [5.994, 1.502, 19.767], [9.082, 3.476, 19.197], [7.807, 5.552, 20.314], [0.819, 1.447, 23.932], [6.039, 5.762, 18.265], [9.306, 7.02, 19.901], [2.569, 2.741, 23.557], [8.972, 6.296, 18.004], [7.818, 9.138, 23.981], [0.816, 9.139, 23.982], [7.682, 8.151, 20.084], [2.825, 3.066, 18.083], [2.732, 6.87, 19.764], [2.568, 7.992, 23.558], [4.32, 9.136, 23.981], [0.82, 3.89, 23.984], [0.816, 0.276, 20.271], [7.82, 1.447, 23.93], [4.559, 8.067, 19.563], [4.318, 1.445, 23.926], [2.569, 4.214, 22.168], [9.569, 1.493, 21.974], [6.07, 7.99, 23.554], [9.568, 7.991, 23.554], [4.118, 4.258, 12.236], [4.614, 6.436, 15.938], [5.924, 0.604, 14.337], [4.725, 6.818, 11.971], [0.088, 9.508, 16.459], [8.375, 4.005, 16.437], [2.477, 9.727, 12.249], [7.829, 1.116, 16.407], [8.968, 8.12, 13.379], [5.015, 9.398, 12.634], [8.771, 4.687, 14.446], [3.361, 2.619, 15.93], [0.777, 4.389, 18.28], [2.105, 6.192, 11.834], [9.647, 0.987, 15.689], [7.251, 8.562, 17.013], [6.467, 4.373, 11.5], [10.254, 1.154, 17.981]]}, "structure_after_r2SCAN": {"cell_angstrom": [10.5, 10.5, 29.0], "elements": "Si Si Si Si O Si O O O O O O O O Si O Si O O O O Si Si O Si O Si Si O Si O Si O O Si O O Si Si O Si O O O Si O Si O O O O O O O O Si O O O Si O O O O O O Si O O O Si O O O O Hf Hf Hf O O Hf O Hf O Hf O O Hf O O Hf Hf O O Hf Hf O O Hf Hf O O O O Hf O O Hf O Hf O O Hf O O O O O O O Hf O O O O Hf Hf O O O O O Hf Hf O O O O O O O O Hf Hf O Pb O O O O Pb O Ce O Pb Pb Pb O Ce O Pb O", "tags": "101101010100101010011001100100000010100100011100110111110010110101011110122222222111122111122121111111221112212121212212111211212211122212122222111111111111111111", "positions_angstrom": [[5.741, 0.693, 12.686], [0.029, 0.477, 6.007], [3.312, 2.621, 11.53], [1.397, 0.967, 9.619], [0.359, 4.674, 5.368], [10.079, 3.298, 10.357], [9.82, 3.483, 7.39], [9.961, 6.478, 12.434], [0.684, 6.24, 7.577], [3.374, 9.359, 10.272], [0.181, 1.954, 5.355], [3.672, 9.9, 7.659], [0.32, 7.041, 10.023], [10.15, 7.222, 5.379], [4.757, 3.71, 9.286], [7.643, 7.976, 5.457], [10.426, 5.9, 8.956], [6.54, 6.491, 7.255], [8.519, 3.264, 5.087], [5.748, 10.314, 9.322], [0.706, 8.585, 12.105], [5.299, 6.483, 8.266], [2.772, 0.63, 7.058], [2.169, 3.16, 12.555], [7.006, 10.038, 10.297], [7.267, 3.893, 7.309], [9.726, 9.904, 8.528], [3.641, 5.892, 12.653], [4.418, 3.445, 7.758], [9.18, 8.419, 5.883], [9.658, 9.838, 5.207], [4.358, 3.107, 6.188], [4.987, 6.878, 5.176], [2.139, 1.494, 8.286], [0.662, 2.793, 13.04], [1.559, 10.446, 6.215], [6.861, 8.561, 11.05], [0.732, 6.16, 5.947], [6.57, 6.749, 5.666], [5.117, 7.93, 8.901], [3.713, 6.039, 5.839], [9.44, 8.628, 7.502], [3.912, 6.239, 7.443], [5.934, 2.963, 10.05], [4.394, 9.383, 9.062], [3.497, 5.875, 14.258], [8.556, 4.02, 8.264], [9.779, 0.637, 7.451], [4.512, 1.708, 12.228], [0.48, 1.237, 13.408], [2.232, 6.563, 5.446], [0.124, 1.887, 9.909], [5.316, 5.308, 9.401], [6.941, 0.609, 11.55], [8.561, 3.34, 9.736], [0.752, 7.023, 11.614], [7.074, 5.351, 5.016], [8.817, 5.601, 8.587], [0.412, 4.524, 9.71], [9.993, 3.36, 5.778], [10.052, 3.362, 11.958], [2.37, 1.232, 10.917], [3.708, 4.437, 5.491], [0.649, 10.012, 9.342], [3.584, 1.677, 6.099], [0.302, 3.584, 14.409], [7.146, 3.866, 5.684], [3.39, 3.38, 10.096], [7.013, 7.791, 13.489], [8.462, 10.038, 9.563], [5.928, 8.2, 12.372], [5.812, 2.971, 5.454], [10.557, 9.284, 18.486], [1.475, 7.48, 23.63], [8.478, 7.479, 23.623], [4.978, 0.86, 22.152], [6.727, 3.525, 23.253], [8.478, 0.862, 22.154], [6.727, 4.996, 21.86], [10.23, 7.524, 21.667], [10.227, 3.524, 23.259], [3.195, 1.248, 17.864], [4.677, 10.379, 18.154], [1.608, 3.649, 19.723], [1.438, 10.638, 18.04], [6.729, 7.523, 21.667], [10.228, 4.996, 21.868], [5.148, 5.004, 18.316], [4.971, 3.572, 19.81], [5.008, 6.316, 20.033], [9.622, 8.75, 16.6], [8.478, 6.11, 22.15], [8.474, 4.672, 23.68], [1.481, 6.778, 19.825], [1.478, 6.112, 22.155], [8.412, 5.279, 18.001], [2.861, 9.223, 18.409], [6.321, 1.117, 17.799], [6.952, 10.747, 15.973], [3.254, 2.564, 19.484], [3.725, 6.574, 17.801], [8.495, 1.574, 19.942], [3.224, 2.276, 21.67], [3.226, 10.248, 21.869], [10.329, 2.486, 19.582], [6.973, 3.893, 18.402], [8.796, 10.017, 14.818], [1.476, 0.862, 22.155], [6.729, 2.273, 21.67], [6.828, 7.75, 19.603], [3.224, 7.527, 21.672], [9.663, 7.481, 14.998], [4.978, 6.111, 22.151], [5.43, 4.938, 16.215], [4.979, 7.477, 23.625], [5.156, 9.845, 16.317], [10.226, 10.247, 21.864], [4.978, 4.67, 23.678], [4.912, 1.04, 19.981], [6.728, 10.245, 21.863], [6.629, 2.235, 19.477], [9.734, 4.241, 19.032], [8.436, 6.323, 20.017], [1.477, 2.23, 23.63], [6.693, 6.543, 17.95], [9.967, 7.783, 19.641], [3.227, 3.524, 23.255], [9.633, 7.026, 17.768], [8.476, 9.921, 23.68], [1.474, 9.922, 23.681], [8.356, 8.906, 19.882], [3.476, 3.874, 17.78], [3.393, 7.596, 19.462], [3.226, 8.775, 23.257], [4.978, 9.919, 23.679], [1.478, 4.673, 23.683], [1.451, 1.029, 19.963], [8.478, 2.23, 23.629], [5.162, 8.837, 19.377], [4.977, 2.228, 23.624], [3.228, 4.997, 21.866], [10.227, 2.276, 21.673], [6.728, 8.773, 23.253], [10.226, 8.774, 23.253], [4.303, 4.452, 12.171], [4.965, 7.13, 15.792], [6.265, 1.043, 14.138], [4.786, 7.051, 12.205], [0.644, 10.161, 16.182], [9.209, 4.67, 16.368], [2.616, 9.836, 12.328], [8.196, 1.872, 16.009], [9.161, 8.525, 13.291], [5.171, 9.624, 12.718], [8.983, 5.07, 14.328], [3.846, 3.731, 15.414], [1.345, 5.12, 17.979], [2.222, 6.336, 11.907], [10.084, 1.584, 15.534], [7.831, 9.29, 17.063], [6.526, 4.455, 11.495], [10.783, 1.842, 17.691]]}, "run_times": ["melt and quench of 2 cells with the learned potential PET-MAD, 64 runs (162 atoms): 2,190 to 7,304 s each on 4 vCPUs (AMD EPYC, Intel Xeon).", "r²SCAN relaxation, 128 runs (162 atoms): 320 to 14,587 s each on 16 vCPUs (AMD EPYC, Intel Xeon).", "HSE06 single point, 3 runs (162 atoms): 591 to 923 s each on 16 vCPUs (AMD EPYC)."]}